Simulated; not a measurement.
{"formula": "Os", "space_group": "P6_3/mmc", "property": "sound speeds, the Debye temperature, and rough estimates of the thermal conductivity", "method": {"name": "Christoffel's equation for sound, starting from the crystal as relaxed in rVV10", "program": "VASP 6.6.1", "run_in": "rVV10", "by_quantity": ["Debye temperature, longitudinal speed of sound, transverse speed of sound: rVV10, from the elastic constants"], "in_general": "The elastic constants, from strained cells in the ground state's own method, give the speeds and the Debye temperature. Cahill's model gives the conductivity of a glass, and Slack's formula a rough one for the crystal, with no scattering calculated and the anharmonicity guessed from Poisson's ratio. In our test on 51 measured crystals, with r²SCAN's elastic constants, Slack's was typically off by a factor of 2.6, either way. The ground state's own program gives the stresses. Our own scripts fit the elastic constants to them, and apply the published formulas."}, "values": {"longitudinal_sound_speed_of_a_polycrystal_in_km/s": 5.74, "shear_sound_speed_of_a_polycrystal_in_km/s": 3.4, "Debye_mean_of_the_sound_speeds_in_km/s": 3.76, "highest_sound_speed_in_any_direction_in_km/s": 6.02, "lowest_sound_speed_in_any_direction_in_km/s": 3.35, "acoustic_impedance_of_a_polycrystal_in_MRayl": 123.3, "Debye_temperature_from_the_elastic_constants_in_K": 457, "least_lattice_thermal_conductivity_at_300_K_by_Cahill's_model_in_W/(m_K)": 1.01, "lattice_thermal_conductivity_at_300_K_by_Slack's_formula_in_W/(m_K)": null}, "structure": {"cell": {"a": 2.781, "c": 4.392}, "sites": [["Os", "2c", "1/3", "2/3", 0.25]], "relaxed_in": "rVV10", "starting_structure": "a measured one from the Crystallography Open Database"}, "notes_on_the_results": {"notes": ["Sound, from the elastic constants by VASP's rVV10: in a polycrystal 5.74 km/s lengthwise and 3.40 in shear, from a bulk modulus of 376 GPa, a shear modulus of 248 GPa and a density of 21.48 g/cm³. Its acoustic impedance is 123.3 MRayl.", "The three waves' speeds in km/s are 5.69, 3.37 and 3.35 along a; 6.02, 3.35 and 3.35 along c. Over all directions they range from 3.35 to 6.02.", "Debye temperature: 457 K, from a mean speed of 3.76 km/s, which is over the single crystal's directions and weights the slowest waves most.", "Cahill's model gives 1.01 W/(m K) at 300 K for the conductivity that its lattice would have as a glass, which is roughly the least that it could have.", "In rVV10 it is a metal, whose electrons carry and scatter heat, so Slack's estimate is left out."]}, "run_times": {"this_calculation": ["The learned potential PET-OMat, finite-difference Hessian to precondition DFT's relaxation, 4 runs (2 atoms): 1 to 9 s each on 4 vCPUs (AMD EPYC), summing to 20 s.", "VASP, rVV10 relaxation in a fixed cell for the elastic constants, 4 runs (2 atoms, 15,979 k-points): from 58 s (1 step) to 9.7 min (3 steps) on 16 vCPUs, summing to 19 min.", "Together these used 5.1 vCPU-hours."]}}